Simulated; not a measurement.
{"formula": "Y2S3", "space_group": "Pnma", "property": "point defect", "of": {"defect": "S vacancy", "site": ["S", "4c", 0.273, 0.25, 0.1949]}, "method": {"name": "DD-RSH-CAM supercell at one k-point, with the atoms held where r²SCAN left them after a search in PBEsol, and corrected for its size", "program": "VASP 6.6.1, with our DFT code for the band gap and the permittivities, and pydefect 0.10.1 for the correction", "known_error": "Seven anion vacancies' levels were 0.2 eV from measured ones on average."}, "notes": ["A shallow level's depth isn't the hybrid's own, since the model takes its mass and permittivity from the study in r²SCAN.", "The remaining notes are on the crystal's structure and ground state.", "A real form can lie above another if it is made at high pressure or temperature. DFT can also misrank two forms, as r²SCAN puts rutile above anatase, and hcp Co above bcc."], "caution": "Some of these results are doubtful; see the notes after them.", "values": {"host_band_gap_eV": 1.66, "stable_charges": [2, 1, 0], "further_charges_may_be_stable": true, "transition_levels": [{"charges": "+2/+1", "above_valence_band_eV": 1.57, "below_conduction_band_eV": 0.09, "kind": "shallow donor"}, {"charges": "+1/0", "above_valence_band_eV": 1.64, "below_conduction_band_eV": 0.02, "kind": "shallow donor"}]}, "structure": {"cell": {"a": 10.638, "b": 3.872, "c": 10.512}, "sites": [["Y", "4c", 0.0099, 0.25, 0.1869], ["Y", "4c", 0.1916, 0.25, 0.5046], ["S", "4c", 0.1188, 0.25, 0.9445], ["S", "4c", 0.273, 0.25, 0.1949], ["S", "4c", 0.4535, 0.25, 0.8729]], "relaxed_in": "r²SCAN", "starting_structure": "a calculated one from the Materials Project"}, "ground_state": {"method": "r²SCAN", "program": "our DFT code", "energy_above_hull_meV_per_atom": 17, "magnetic_order": "none"}, "notes_on_the_results": {"notes": ["Charges from +2 to 0 were calculated, in a supercell of 60 atoms whose images lie 10.5 Å apart. There, at one mean-value k-point, away from Γ, VASP relaxed seven defect structures with PBEsol, and then, with r²SCAN, the best at each charge that the defect held. A relaxation stops, often at its first step in the second functional, once it is predicted to gain under 4 meV more in the first or 8 meV in the second, and that gain is counted. One that runs out of steps may have up to 50 meV left. The size correction (after Kumagai and Oba) uses a static permittivity of 16.5 to 18.2 by axis. Of three sites it is on the one that is lowest at a charge of +2, by 0.40 and 1.39 eV in PBEsol. Its other charges were started only there, and on another site its levels may differ.", "VASP then ran DD-RSH-CAM on two of the defect's structures and on the perfect cell, with the atoms held. Those are the states that were stable in r²SCAN or might become so, and the hybrid hasn't tested any other charge. The valence-band top is the perfect cell's highest level, moved by r²SCAN's step from its k-point to the true top, and the gap of 1.7 eV is DD-RSH-CAM's by our DFT code. DD-RSH-CAM's share of exact exchange falls from 100% at short range to 14% at long range, which is the inverse of the crystal's electronic permittivity, and is half way between at 0.4 Å.", "As the Fermi level rises through the gap, the defect's charge goes from +2 to +1, then 0. (+2/+1) is shallow: no deeper state of its electron was found, and a hydrogen-like model with a calculated band mass of 0.47 free-electron masses binds it by roughly 0.087 eV. (+1/0) is shallow: no deeper state of its electron was found, and a hydrogen-like model with a calculated band mass of 0.47 free-electron masses binds it by roughly 0.022 eV. No negative state was found to be stable in the gap.", "Counting from the valence-band top, the study from r²SCAN's energies, in HSE06's gap of 1.5 eV, has (+2/+1) shallow, about 0.087 eV from the conduction-band bottom by a hydrogen-like model; (+1/0) shallow, about 0.022 eV from the conduction-band bottom by a hydrogen-like model.", "At a charge of +2, its 5 nearest Y (at first 2.80 to 3.37 Å away) move about 0.25 Å outwards, and its nearest S (at first 3.10 Å away) moves about 0.5 Å inwards.", "In DD-RSH-CAM some of the charge is in a band at a charge of +1, so that state is left out.", "No run was made at a negative charge, since the search stops where PBEsol shows no level of the defect's own for more electrons, so such a state isn't ruled out.", "These further numbers aren't settled. A state at a charge of +1 isn't counted, since some of the charge is in a band. If it is counted, then by DD-RSH-CAM's own states, at +2 and +1, (+2/+1) lies 0.04 eV inside the conduction band. The energy of so spread an electron depends on the cell. At its one k-point, the perfect crystal's lowest empty level lies 0.50 eV above the conduction-band bottom, and the electron gains up to 0.23 eV by exchange with itself.", "The remaining notes are on the crystal's structure and ground state.", "The crystal lies 17 meV per atom above another structure of this formula, one built by analogy with a form of Tm₂S₃, in space group Ia-3.", "Another structure of this formula, a measured one (COD 4030479) in space group P2_1/m, lies 7 meV per atom below the crystal.", "At its size, the gap in r²SCAN is typically 20 to 40% too narrow, by our tests, and can be under half the real one."]}, "run_times": {"this_property": ["Our DFT code, r²SCAN DFPT permittivity and Born charges with their ground state (20 atoms, 72 k-points, further k-points of its own for the field's response): 79 s on 16 vCPUs (AMD EPYC).", "Our DFT code, RPA@r²SCAN dielectric matrix at one q-point with its ground state (20 atoms, 2 k-points, 1,806 empty bands, 150 eV screening cutoff): 2.4 min on 16 vCPUs (Intel Xeon).", "Our DFT code, DD-RSH-CAM single point (20 atoms, 32 k-points): 86 s on 32 vCPUs (Intel Xeon).", "Our DFT code, r²SCAN single point (20 atoms, 24 k-points): 11 s on 4 vCPUs (Intel Xeon).", "Our DFT code, HSE06 single point (20 atoms, 32 k-points): 57 s on 32 vCPUs (Intel Xeon).", "Our DFT code, r²SCAN single point with band energies (20 atoms, 48 k-points, bands at 4 k-points): 18 s on 4 vCPUs (Intel Xeon).", "Our DFT code, r²SCAN DFPT Γ-point phonons, permittivity and Born charges with their ground state (20 atoms, 72 k-points, further k-points of its own for the field's response): 2.7 min on 16 vCPUs (AMD EPYC).", "pydefect, finite-size charge corrections, 8 runs: 1 to 2 s each on 4 vCPUs (AMD EPYC), summing to 13 s.", "Its runs, timed or not, include those on the perfect crystal, and the semilocal search for the defect's structures."]}}